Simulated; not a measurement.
{"formula": "LaCeH2Br4", "space_group": "P-6m2", "property": "relaxed structure and formation energy", "method": {"name": "r²SCAN+rVV10", "program": "dft", "known_error": "On layered crystals in our tests, it missed measured formation enthalpies by 0.08 eV per atom and volumes by 1.9% on average. Its competing phases and elements may have used any of our builds. Put on one zero, their energies agreed within 0.13 meV per atom in nine of ten, but about one magnetic run in fifty ended in another state."}, "notes": ["A learned potential took the relaxation's first steps, and DFT finished it. No distortion of lower symmetry was looked for, except any that an order of spins or orbitals brings, so the crystal may be unstable against one.", "The hull is built from a list of measured and predicted phases of these elements, in the same method. Most of those were relaxed by a learned potential and then loosely by DFT, which in a few left the potential's cell as it was.", "The formation energy leaves out zero-point energy, which matters with so much hydrogen.", "A label such as H1 counts that element's sites, in the structure's order.", "Our list of phases has no other structure of this formula, so none was compared.", "r²SCAN leaves the 4f electron of trivalent Ce at the Fermi level, which can make an insulator a metal. A partly filled 4f shell has several states in r²SCAN, and a calculation can end in one that is up to 0.1 eV per atom above the lowest.", "Its gap is called direct or indirect in the zone of the magnetic cell, which is 4 times as large as the crystal's primitive cell and folds its bands.", "r²SCAN+rVV10 can choose the wrong magnetic order, or give one to a crystal that really has none.", "The moment on Ce is the spin alone, without the orbital moment, which opposes the spin and is usually larger."], "caution": "Some of these results are doubtful; see the notes after them.", "structure": {"cell": {"a": 4.065, "c": 13.958}, "sites": [["La", "1a", 0, 0, 0], ["Ce", "1b", 0, 0, 0.5], ["H", "1c", "1/3", "2/3", 0], ["H", "1f", "2/3", "1/3", 0.5], ["Br", "2h", "1/3", "2/3", 0.3618], ["Br", "2i", "2/3", "1/3", 0.1406]], "relaxed_in": "r²SCAN+rVV10", "before_relaxation": {"source": "a calculated one from the Open Quantum Materials Database", "space_group": "P-6m2", "cell": {"a": 4.095, "c": 14.322}, "sites": [["La", "1a", 0, 0, 0], ["Ce", "1b", 0, 0, 0.5], ["H", "1c", "1/3", "2/3", 0], ["H", "1f", "2/3", "1/3", 0.5], ["Br", "2h", "1/3", "2/3", 0.3632], ["Br", "2i", "2/3", "1/3", 0.1365]]}}, "values": {"formation_energy_eV_per_atom": -1.788, "energy_above_hull_meV_per_atom": 1, "cohesive_energy_eV_per_atom": 4.18, "band_gap_eV": 0.96, "gap_is_direct": true, "least_direct_gap_eV": 0.96, "density_g_per_cm3": 4.99, "volume_Å3_per_atom": 24.97, "magnetic_order": "antiferromagnetic", "kind_of_order_is_decided_in_this_method": false, "net_moment_μB_per_formula_unit": 0.0, "dimensions_of_bonding": 2, "is_polar": false, "nearest_neighbours_Å": {"Ce–H": 2.35, "La–H": 2.35, "Ce–Br": 3.04, "La–Br": 3.06}, "neighbours": {"La": "3 H at 2.35 Å and 6 Br at 3.06 Å", "Ce": "3 H at 2.35 Å and 6 Br at 3.04 Å", "H1": "3 La at 2.35 Å", "H2": "3 Ce at 2.35 Å", "Br1": "3 Ce at 3.04 Å", "Br2": "3 La at 3.06 Å"}, "lowest_mixture_of_other_formulas": [{"formula": "CeHBr2", "space_group": "P6_3/mmc", "share_of_atoms": 0.5, "formation_energy_eV_per_atom": -1.742, "structure_is_by_analogy": true}, {"formula": "LaHBr2", "space_group": "P6_3/mmc", "share_of_atoms": 0.5, "formation_energy_eV_per_atom": -1.835, "structure_is_from": "the Materials Project"}], "energy_above_that_mixture_meV_per_atom": 1}, "notes_on_the_results": {"notes": ["Through its 3 H and 6 Br, La shares faces with 6 La. Through its 3 H and 6 Br, Ce shares faces with 6 Ce.", "The strongest bonds, judged by their lengths, form layers, and the shortest contact between those is Br–Br at 3.88 Å.", "The formation energy is relative to double hcp La, fcc Ce, H₂ molecules and solid Br₂.", "The magnetic order is undecided, since the states that were compared may fill their orbitals differently.", "Beside the open 4f shell of trivalent Ce, the gap in r²SCAN+rVV10 usually opens at the 4f levels, and one of this size was typically a third of HSE06's in our tests."]}, "run_times": {"relaxation_and_ground_state": ["The learned potential PET-MAD, first guess at the structure, which DFT may not use (8 atoms): 11 s on 4 vCPUs (AMD EPYC).", "r²SCAN+rVV10 single point, 7 runs (spin-polarised): from 28 s (8 atoms, 96 k-points, light settings) to 3.7 min (8 atoms, 400 k-points) on 4 vCPUs (Intel Xeon), summing to 9.8 min.", "r²SCAN+rVV10 single point (32 atoms, 24 k-points, spin-polarised, light settings): 64 s on 16 vCPUs (Intel Xeon).", "r²SCAN+rVV10 relaxation, 6 runs (spin-polarised): from 45 s (8 atoms, 243 k-points, 2 steps) to 6.5 min (32 atoms, 24 k-points, 6 steps) on 16 vCPUs (Intel Xeon), summing to 18 min.", "r²SCAN+rVV10 single point (8 atoms, 72 k-points, light settings): 8 s on 4 vCPUs (Intel Xeon).", "r²SCAN+rVV10 single point with band energies, 2 runs (32 atoms, 48 k-points, spin-polarised): 3.8 min (bands at 30 k-points) and 4.8 min (bands at 63 k-points) on 16 vCPUs (Intel Xeon).", "Together these used 8.1 vCPU-hours."]}}